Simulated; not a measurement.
{"formula": "Sr2Mg12Al7", "space_group": "P-3", "property": "Bader charges", "method": {"name": "r²SCAN, with Bader's analysis of the density", "program": "our DFT code", "known_error": "In our tests on over 100 crystals, our DFT code's and VASP's mean charges of an element differed by 0.01 e in the median, and by about 0.3 e at most, in perchlorates, where our DFT code's match a calculation with all the electrons."}, "notes": ["Sites are numbered by element in the order of the structure's list, and are given only where an element's atoms differ by 0.05 e or more.", "A Bader charge is not an oxidation state: in a salt it's usually smaller, and in an alloy it also counts how the atoms share the space.", "Our own script averages the atoms' charges, and gives any maximum of the density on a bond between two like atoms of a non-metal or metalloid to those atoms.", "Electrons between the atoms, as in an electride, count as an atom's unless the density has a maximum there."], "caution": "The crystal's structure or ground state is in some doubt; see the notes after the results.", "values": {"mean_charges_e": {"Sr": 1.17, "Mg": 1.35, "Al": -2.65}, "charges_of_unlike_sites_e": {"Mg1": 1.31, "Mg2": 1.39, "Al1": -2.47, "Al2": -2.68}, "mean_basin_volumes_Å3": {"Sr": 20.3, "Mg": 8.9, "Al": 46.4}}, "structure": {"cell": {"a": 12.646, "c": 3.412}, "sites": [["Sr", "2d", "1/3", "2/3", 0.2454], ["Mg", "6g", 0.0693, 0.4489, 0.7497], ["Mg", "6g", 0.0816, 0.2454, 0.2561], ["Al", "1a", 0, 0, 0], ["Al", "6g", 0.1312, 0.7126, 0.7464]], "relaxed_in": "r²SCAN", "starting_structure": "a calculated one from the Alexandria database"}, "ground_state": {"method": "r²SCAN", "program": "our DFT code", "energy_above_hull_meV_per_atom": 97, "magnetic_order": "none"}, "notes_on_the_results": {"notes": ["The remaining notes are on the crystal's structure and ground state.", "The crystal's relaxation moved far from the starting structure."]}, "run_times": {"this_property": ["Our DFT code, r²SCAN single point with Bader charges (21 atoms, 240 k-points): 23 s on 16 vCPUs (Intel Xeon)."]}}